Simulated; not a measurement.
{"formula": "Cs2CO3", "space_group": "Pnma", "property": "band gap under pressure", "method": {"name": "r²SCAN, from cells of slightly less and more volume with the shape and atoms relaxed, at 0 K", "program": "dft", "known_error": "In our tests of r²SCAN on nine mostly stiff crystals without moments, the gap's dE/d ln V was on average 1.0 eV from the measured one and its dE/dP 7 meV per GPa, though a soft crystal's error per GPa can be many times that."}, "notes": ["The remaining notes are on the crystal's structure and ground state.", "The gap in r²SCAN is typically 20 to 30% too narrow, by our tests."], "caution": "Some of these results are doubtful; see the notes after them.", "structure": {"cell": {"a": 8.045, "b": 6.225, "c": 10.48}, "sites": [["Cs", "4c", 0.0167, 0.25, 0.2172], ["Cs", "4c", 0.1707, 0.25, 0.5846], ["C", "4c", 0.269, 0.25, 0.9182], ["O", "4c", 0.3109, 0.25, 0.0377], ["O", "8d", 0.2496, 0.5698, 0.3586]], "relaxed_in": "r²SCAN", "starting_structure": "a calculated one from the Materials Cloud three-dimensional crystals database, as copied in the data set Massive Atomic Diversity"}, "values": {"gap_slope_with_pressure_meV_per_GPa": null, "gap_slope_with_log_volume_eV": null, "least_direct_gap_slope_with_log_volume_eV": null, "hydrostatic_bulk_modulus_GPa": 22.8}, "ground_state": {"method": "r²SCAN", "program": "dft", "energy_above_hull_meV_per_atom": 0, "band_gap_eV": 3.69, "magnetic_order": "none"}, "notes_on_the_results": {"notes": ["With 2% less and more volume (steps of 0.02 in ln V), and the shape and atoms relaxed, the pressure changes by +0.46 and −0.45 GPa, which is a bulk modulus of 22.8 GPa. Each 1% of volume changes a by 0.67%, b by 0.12% and c by 0.22%.", "The r²SCAN gap changes by +109 meV when squeezed and by −93 meV when stretched. Those make no single slope. The squeezed side alone gives a dE/d ln V of −5.45 eV and the stretched side −4.64, and neither counts as a result.", "The least direct gap changes by +109 meV when squeezed and by −93 meV when stretched. Those make no single slope. The squeezed side alone gives a dE/d ln V of −5.45 eV and the stretched side −4.64, and neither counts as a result.", "In this method a strain lowers the structure's energy, so it is mechanically unstable, and these results are for it with its symmetry kept."]}, "run_times": {"this_property": ["r²SCAN relaxation in a fixed cell, 8 runs (24 atoms, 72 k-points): from 15 s (3 steps) to 35 s (5 steps) on 16 vCPUs, summing to 3.0 min.", "r²SCAN single point with band energies, 3 runs (24 atoms, 24 k-points): from 12 s (bands at 52 k-points) to 12 s (bands at 33 k-points) on 16 vCPUs (AMD EPYC), summing to 36 s.", "Together these used 58 vCPU-minutes."]}}